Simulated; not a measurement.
{"formula": "Ag2Zr(SeO3)2F2", "space_group": "Cmce", "property": "orbital make-up of the electronic states", "method": {"name": "r²SCAN, with Löwdin's projections of the states", "program": "our DFT code", "known_error": "In our tests on 61 crystals, our DFT code and VASP agreed within 0.05 eV on a centre and 1 point on a share nine times in ten, but another choice of orbitals often changes a share by 10 to 60% of itself, and typically moves a centre by 0.1 eV, or by 0.3 for an early metal's d and 0.7 for a metal's p."}, "notes": ["Our DFT code projects the states on free atoms' orbitals, made orthogonal by Löwdin's method, and our own script averages over energy, so counts and shares are approximate.", "A shell's centre is the mean energy of the middle 80% of its filled states, over all its element's atoms, and its marks are the means around their 10% and 90% points. Its count includes its share of the bonds, so a formally empty shell has one too.", "What a shell has below the lowest energy that is counted, as in the 2s bands of N, O and F, is left out, so its count can be short.", "Energies are from the valence-band top, and states are counted down to −12 eV. A shell may have gaps between its marks, so its centre is a mean and needn't be a level. Weight in a distant band can pull a mark far out, and the centre too.", "The shares of the highest filled and the lowest empty state are means over any states that are degenerate with them. Those within 0.3 eV can differ, since a flatter band nearby can outweigh that state.", "These states are calculated without spin–orbit coupling, which would split Se 4p.", "The remaining notes are on the crystal's structure and ground state.", "r²SCAN puts Cu's and Ag's filled d levels too high, so such a compound's gap is typically 0.8 to 1.5 eV too narrow, and can close."], "caution": "Some of these results are doubtful; see the notes after them.", "structure": {"cell": {"a": 7.404, "b": 31.432, "c": 6.29}, "sites": [["Ag", "8d", 0.2204, 0, 0], ["Ag", "8e", 0.25, 0.2328, 0.25], ["Zr", "8e", 0.25, 0.1193, 0.25], ["Se", "8f", 0, 0.0756, 0.6623], ["Se", "8f", 0, 0.182, 0.8721], ["O", "8f", 0, 0.0243, 0.7364], ["O", "8f", 0, 0.2353, 0.9161], ["O", "16g", 0.183, 0.0741, 0.491], ["O", "16g", 0.1823, 0.1685, 0.0259], ["F", "8f", 0, 0.0933, 0.1215], ["F", "8f", 0, 0.1453, 0.3869]], "relaxed_in": "r²SCAN", "starting_structure": "a measured one from the Crystallography Open Database"}, "values": {"filled_shells": {"Ag 4d": {"electrons_per_atom": 9.9, "centre_eV": -1.59, "lower_mark_eV": -3.3, "upper_mark_eV": -0.6}, "Zr 4d": {"electrons_per_atom": 1.6, "centre_eV": -5.24, "lower_mark_eV": -7.7, "upper_mark_eV": -2.4}, "Se 4p": {"electrons_per_atom": 2.1, "centre_eV": -5.75, "lower_mark_eV": -7.4, "upper_mark_eV": -2.0}, "O 2p": {"electrons_per_atom": 4.9, "centre_eV": -3.85, "lower_mark_eV": -7.1, "upper_mark_eV": -1.3}, "F 2p": {"electrons_per_atom": 5.6, "centre_eV": -4.56, "lower_mark_eV": -6.1, "upper_mark_eV": -3.0}}, "shares_within_0.3_eV_of_the_valence_band_top_percent": {"Ag 4d": 61, "O 2p": 34, "Se 4p": 1, "Zr 4d": 1, "the rest": 2}, "shares_within_0.3_eV_of_the_conduction_band_bottom_percent": {"Se 4p": 14, "O 2p": 12, "Zr 4d": 10, "Ag 4d": 2, "F 2p": 1, "the rest": 62}, "shares_of_the_highest_filled_state_percent": {"Ag 4d": 61, "O 2p": 36, "Se 4p": 2, "the rest": 1}, "shares_of_the_lowest_empty_state_percent": {"Se 4p": 13, "Zr 4d": 10, "O 2p": 9, "Ag 4d": 2, "the rest": 65}}, "ground_state": {"method": "r²SCAN", "program": "our DFT code", "energy_above_hull_meV_per_atom": 0, "magnetic_order": "none"}, "notes_on_the_results": {"notes": ["The rest of the states lies in shells that aren't named, such as most elements' outer s, or in no orbital, as between the atoms. At the conduction-band bottom it is so large that the named shells are a poor description. Most metals' empty p shells aren't projected on, so their neighbours' counts and shares take in part of that weight."]}, "run_times": {"this_property": ["Our DFT code, r²SCAN single point with density of states (52 atoms, 4×4×4 k-mesh, 576-point k-mesh for the density of states): 5.5 min on 16 vCPUs (AMD EPYC)."]}}